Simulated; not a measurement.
{"formula": "Zr2(AsO4)2(SO4)", "space_group": "Cc", "property": "piezoelectric response", "method": {"name": "r²SCAN, from the Berry phases and stresses of strained cells, the Born charges and the vibrations at Γ, at 0 K", "program": "dft", "known_error": "In our tests of r²SCAN on three crystals like wurtzite, d₃₃ was 2 to 20% from the measured one, and a soft crystal's coefficients, or those whose electrons' and atoms' parts largely cancel, can be much further off."}, "notes": ["The coefficients are the independent ones of one domain, in Voigt's notation, with x along a and y in the plane of a and b. e is for a held strain, and d for a free crystal. Both change sign in the inverted crystal.", "The remaining notes are on the crystal's structure and ground state.", "The gap in r²SCAN is typically 20 to 30% too narrow, by our tests."], "caution": "Some of these results are doubtful; see the notes after them.", "structure": {"cell": {"a": 15.837, "b": 9.092, "c": 9.525, "beta": 124.76}, "sites": [["Zr", "4a", 0, 0.2485, 0], ["Zr", "4a", 0.2227, 0.2493, 0.6481], ["As", "4a", 0.1065, 0.032, 0.8182], ["As", "4a", 0.253, 0.3945, 0.3323], ["S", "4a", 0.4692, 0.1085, 0.8229], ["O", "4a", 0.0233, 0.0709, 0.1476], ["O", "4a", 0.0377, 0.1417, 0.8588], ["O", "4a", 0.0625, 0.3224, 0.4693], ["O", "4a", 0.1433, 0.3247, 0.1662], ["O", "4a", 0.1772, 0.1351, 0.7772], ["O", "4a", 0.1857, 0.0751, 0.486], ["O", "4a", 0.2591, 0.3742, 0.5121], ["O", "4a", 0.2568, 0.4256, 0.8017], ["O", "4a", 0.3484, 0.3028, 0.3446], ["O", "4a", 0.3789, 0.1775, 0.8056], ["O", "4a", 0.4684, 0.0496, 0.3555], ["O", "4a", 0.4634, 0.1274, 0.6647]], "relaxed_in": "r²SCAN", "starting_structure": "a guess, made by putting other elements into another crystal's structure, and relaxing or resizing it with learned potentials"}, "values": {"largest_longitudinal_e_C_per_m2": null, "largest_longitudinal_d_pC_per_N": null, "largest_shear_d_pC_per_N": null, "size_of_hydrostatic_d_pC_per_N": null, "largest_longitudinal_g_mV_m_per_N": null, "largest_thickness_coupling_k2_percent": null, "largest_shear_thickness_coupling_k2_percent": null, "largest_clamped_film_e31f_C_per_m2": null, "largest_harvesting_figure_GPa": null, "e_C_per_m2": null, "d_pC_per_N": null}, "ground_state": {"method": "r²SCAN", "program": "dft", "energy_above_hull_meV_per_atom": 0, "magnetic_order": "none"}, "notes_on_the_results": {"notes": ["The numbers that follow are only as calculated, and are too unsure to count as results. A small error in the forces would change the coefficients e by more than a quarter, mostly through the vibration at 37 cm⁻¹. That vibration's kinetic energy is 88% O.", "Piezoelectric stress coefficients, with x along a and y in the plane of a and b: e₁₁ = 0.07, e₁₂ = −0.02, e₁₃ = −0.05, e₁₅ = −0.07, e₂₄ = 0.16, e₂₆ = 0.07, e₃₁ = −0.17, e₃₂ = −0.16, e₃₃ = −0.10 and e₃₅ = 0.07 C/m².", "Elastic constants, with the atoms free and no field: C₁₁ = 101, C₁₂ = 54.8, C₁₃ = 39.1, C₂₂ = 135, C₂₃ = 50.7, C₃₃ = 44.5, C₄₄ = 17.1, C₅₅ = 35.5, C₆₆ = 35.3, C₁₅ = −18.0, C₂₅ = −24.8, C₃₅ = −19.7 and C₄₆ = −14.6 GPa.", "The longitudinal e is largest in size along (x, y, z) = (−0.76, 0.00, 0.65), at −0.20 C/m². Of that, 0.00 comes from the electrons with the atoms held, and −0.20 from the atoms' shifts, to which the vibration at 275 cm⁻¹ (82% O and 15% Zr, by kinetic energy) gives −0.25.", "A plate's most nearly longitudinal thickness vibration has a coupling k² of up to 0.4%, with the plate's normal along c, which is (x, y, z) = (−0.57, 0.00, 0.82). Along it, the static permittivity with the cell held is 8.9, and the stiffness against stretching is 115 GPa. A shear thickness vibration's k² is too unsure to count as a result, since a small error in the forces would change it by more than a quarter.", "A clamped film's transverse coefficient e₃₁,f is too unsure to count as a result, since a small error in the forces would change it by more than a quarter.", "The strain coefficients d are too unsure to count one by one, since together they would change by more than a quarter with C₁₁, C₂₂, … C₆₆ each 1 GPa stiffer and the vibrations stiffer by their likely error. Most of that change comes from the vibrations, the lowest of which is at 16 cm⁻¹. So stiffened, the largest longitudinal d would be 2.1 pC/N, a plate's largest voltage coefficient g would be 26.2 mV m/N and the largest shear coefficient would be 4.1 pC/N. The hydrostatic coefficient is too unsure to count as a result, since a small error in the forces would change it by more than a quarter.", "Those oversensitive figures came out as follows: the shear k² 4.2%, e₃₁,f 0.24 C/m², e₃₁,f²/ε 0.7 GPa, the largest longitudinal d 7.0 pC/N, a plate's largest g 87.2 mV m/N, the largest shear coefficient 19.4 pC/N and the hydrostatic coefficient 3.1 pC/N.", "The lowest vibration at Γ, at 16 cm⁻¹, is too near zero to tell whether the crystal would distort."]}, "run_times": {"this_property": ["r²SCAN DFPT Γ-point phonons, permittivity and Born charges with their ground state (34 atoms, 16 k-points, further k-points of its own for the field's response): 4.5 min on 16 vCPUs (Intel Xeon).", "r²SCAN single point with Berry-phase polarisation, 9 runs (34 atoms, 3×3×3 k-mesh): 23 to 46 s each on 16 vCPUs (Intel Xeon), summing to 4.6 min.", "Together these used 2.4 vCPU-hours."]}}